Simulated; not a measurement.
{"formula": "MgCuAl4", "space_group": "Cmcm", "property": "Bader charges", "method": {"name": "r²SCAN, with Bader's analysis of the density", "program": "our DFT code", "known_error": "In our tests on over 100 crystals, our DFT code's and VASP's mean charges of an element differed by 0.01 e in the median, and by about 0.3 e at most, in perchlorates, where our DFT code's match a calculation with all the electrons."}, "notes": ["Sites are numbered by element in the order of the structure's list, and are given only where an element's atoms differ by 0.05 e or more.", "A Bader charge is not an oxidation state: in a salt it's usually smaller, and in an alloy it also counts how the atoms share the space.", "Our own script averages the atoms' charges, and gives any maximum of the density on a bond between two like atoms of a non-metal or metalloid to those atoms.", "Electrons between the atoms, as in an electride, count as an atom's unless the density has a maximum there."], "structure": {"cell": {"a": 3.906, "b": 14.506, "c": 7.078}, "sites": [["Mg", "4c", 0, 0.3765, 0.25], ["Cu", "4c", 0, 0.7392, 0.25], ["Al", "4a", 0, 0, 0], ["Al", "4c", 0, 0.5705, 0.25], ["Al", "8f", 0, 0.184, 0.0576]], "relaxed_in": "r²SCAN", "starting_structure": "a calculated one from the Alexandria database"}, "values": {"mean_charges_e": {"Mg": 1.57, "Cu": -3.24, "Al": 0.42}, "charges_of_unlike_sites_e": {"Al1": -0.54, "Al2": 0.13, "Al3": 1.04}, "mean_basin_volumes_Å3": {"Mg": 6.6, "Cu": 28.4, "Al": 16.3}}, "ground_state": {"method": "r²SCAN", "program": "our DFT code", "energy_above_hull_meV_per_atom": 49, "magnetic_order": "none"}, "notes_on_the_results": {"notes": ["The remaining notes are on the crystal's structure and ground state.", "The crystal's relaxation began in space group P2_1/m with 12 atoms in the primitive cell, and ended within 0.03 Å of the higher symmetry of space group Cmcm."]}, "run_times": {"this_property": ["Our DFT code, r²SCAN single point with Bader charges (12 atoms, 504 k-points): 15 s on 16 vCPUs (AMD EPYC)."]}}